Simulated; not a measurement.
{"formula": "SrCaBi2", "space_group": "P4/mmm", "property": "optical response and colour of a metal", "method": {"name": "r²SCAN+rVV10", "program": "dft", "known_error": "In our tests on 21 metals, its reflectance near 633 nm missed the measured one by 4 percentage points in the median, but by 19 to 28 in copper, TiN and AuAl₂, and in an earlier test by 38 in VN."}, "notes": ["The spectrum is that of independent particles, without local fields or spin–orbit coupling. The free electrons' damping isn't calculated, but taken as 0.1 eV. The transitions between bands are smeared by 0.1 eV, and their lifetimes, which would smooth peaks and dips, are left out.", "A reflectance is a flat surface's at normal incidence, and the colour is that of its mirror reflection in daylight. They and ε are means over polarisations. The film is free-standing and has that mean ε, and the sunlight is AM1.5G. The sphere is far smaller than the wavelength, and a value for a range is a mean over photon energy. The dip is the lowest clear local minimum from 390 to 750 nm, and its place is only rough.", "The lowest plasmon is taken as the first energy at which ε₁ rises through zero with an ε₂ under 2, or under 5 if that zero is sharp. The strongest peak of energy loss can lie far higher. Over 8 eV ε₁ often grazes zero, so the plasmon can be many eV wide, and another zero could have counted. Its energy hasn't been tested against measurement."], "values": {"unscreened_plasma_energy_of_free_electrons_eV": 6.11, "least_unscreened_plasma_energy_over_polarisations_eV": 2.02, "polarisation_of_plasmon_and_onset": "across c", "lowest_plasmon_eV": 10.84, "interband_onset_eV": null, "reflectance_percent": {"450 nm": 26, "550 nm": 60, "633 nm": 71, "650 nm": 72}, "permittivity_at_633_nm": {"ε1": -0.71, "ε2": 4.5}, "dip_in_reflectance": {"wavelength_nm": 450, "reflectance_percent": 26}, "interband_ε2": {"0.5 eV": 5.4, "0.75 eV": 1.6, "1 eV": 1.0, "1.25 eV": 0.94, "1.5 eV": 2.7, "2 eV": 4.0, "3 eV": 7.4, "5 eV": 7.0}, "plasmonic_quality_−ε1/ε2_at_633_nm": 0.16, "colour_CIELAB": {"L*": 81, "a*": 3, "b*": 36, "C*": 36}, "sunlight_absorbed_by_an_opaque_piece_percent": 37, "daylight_through_a_10_nm_film_percent": 61, "width_of_hyperbolic_range_eV": 1.77, "absorption_of_a_small_sphere_in_water_um2_per_um3": {"400 to 700 nm": 33, "700 to 1350 nm": 1.6}, "mean_interband_ε2_from_800_to_2500_nm": 1.8}, "structure": {"cell": {"a": 5.394, "c": 4.429}, "sites": [["Sr", "1a", 0, 0, 0], ["Ca", "1c", 0.5, 0.5, 0], ["Bi", "2e", 0, 0.5, 0.5]], "relaxed_in": "r²SCAN+rVV10", "starting_structure": "a calculated one from the Alexandria database"}, "ground_state": {"method": "r²SCAN+rVV10", "program": "dft", "energy_above_hull_meV_per_atom": 99, "magnetic_order": "none"}, "notes_on_the_results": {"notes": ["The free electrons' plasma energy is 6.11 eV (7.3 across c and 2.0 along c). The plasmon is given for light polarised across c, where the crystal conducts best. That polarisation's ε₁ first rises through zero at 2.57 eV, but with an ε₂ of 2.4 that is too damped to count as a plasmon. With such a loss a zero counts only if its width is under a fifth of its energy, and this one's width is 0.54 eV. The lowest zero that is sharp, or has little loss, is the plasmon at 10.84 eV. By axis, the lowest plasmons are: none under 8 eV (a zero at 2.57 eV is too damped) across c and 0.56 eV along c.", "Up to 8 eV, the mean ε₂ of the transitions between bands has a local peak of 11 at 4.0 eV. For light polarised across c, the ε₂ of the transitions between bands is already over 1 at 0.3 eV, the lowest energy that is looked at, so no onset is given. But it falls under 1 higher up. Counting only energies below 5 eV, it stays there longest from 1.19 eV, and that stretch ends at 1.86 eV. A clear window, in which it stays under 1 just above the plasmon, is looked for only where the plasmon lies under 5 eV.", "At 633 nm, by axis, ε is −7.7 + 1.8i across c and 13 + 9.9i along c. Depending on the polarisation, it reflects 87% across c and 39% along c, a contrast of 48 points.", "Between 0.5 and 5 eV, a small sphere of it in water absorbs with its most prominent peak at 2.26 eV, where its cross-section for each volume is 101 μm² per μm³ and ε is −3.5 + 1.6i for the polarisation that absorbs most. The sphere's plasmon needs ε₁ near −3.5 and a small ε₂.", "From 0.62 eV to 2.39 eV the crystal is hyperbolic: ε₁ is negative for one polarisation and positive for another, and in both larger in size than ε₂. The loss matters least at 1.22 eV, where ε is −32 + 3.9i across c and 14 + 1.0i along c. Its lower end is set by the positive ε₁, and just beyond it ε is 2.0 + 2.1i along c. Its upper end is set by the negative ε₁, and just beyond it ε is −1.7 + 1.8i across c."]}, "run_times": {"this_property": ["r²SCAN+rVV10 single point with independent-particle optics (4 atoms, 448 k-points, 112-point k-mesh for the optics, 72 bands, k·p interpolation between the k-points): 44 s on 4 vCPUs (AMD EPYC)."]}}